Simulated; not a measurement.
{"step": "SiHOC(CF3)(CHC(CF3)(O))* → hfac* + SiH*", "abbreviations": {"hfac": "hexafluoroacetylacetonate, C5HO2F6"}, "face": "Ir(211)", "about": "Part of a network of reactions for the thermal atomic layer deposition of Ir on itself. The slab was cut from the crystal at rev-vdW-DF2's lattice (a = 3.859 Å), and is 8.5 Å thick, with its lowest 50% of atoms held. It has (111) terraces three atoms wide, between (100) steps. In rev-vdW-DF2's tests of this slab with Cl, CO and an adatom, a finer k-mesh than the energies' moved an energy of adsorption by up to 0.008 eV (0.4%), a wider cell (where the site was the same) by 0.009 eV (0.5%), and more held layers by 0.02 eV (1.2%), where the percentages are of those energies' mean size.", "method": "Plane-wave PAW DFT in our DFT code. rev-vdW-DF2 made the structures and vibrations, from starts that learned potentials proposed, and r²SCAN+rVV10, optB88-vdW and RPBE are single points on those structures. optB88-vdW is close kin to rev-vdW-DF2, so their agreement shows little, and RPBE has no dispersion, so it binds large fragments too weakly. A star marks what is adsorbed. Each fragment is alone in its cell on a clean face, where a film that grows is crowded and rough. Energies are electronic, with no zero-point energy unless they say so. The slab is Ir120, with its lowest 60 atoms held, in a cell of 1.82 nm² by 27.5 Å, with a dipole correction. Its k-mesh is 2×2 shifted for structures and 2×2 shifted for energies, which are extrapolated from a Gaussian smearing of 0.2 eV. Each energy had a search for lower electronic states. rev-vdW-DF2's also tested for a magnet, and the other methods have spin only where it found one. Wavenumbers are with the slab held still, so by the reduced mass the stretch of a bond to one of its atoms is too low, by up to about half where that atom is much the lighter. Reactants and products are each at their lowest found, and apart, from runs that aren't among those timed here. Atoms count as bonded within 1.22 times the sum of their covalent radii plus 0.1 Å, and hollows of different stacking aren't told apart.", "search": "The learned potential PET-MAD began 18 scans and 40 guesses with the bonds half made, and refined the lowest, which it also tried at 24 other places. Another learned potential climbed from 32 copies of the lowest tops. DFT tried 4 of the lowest paths, and a lower one may exist. Moves between sites and conformers are taken to be faster than the step. One calculator jumped between all these structures, which is the likely cause of any warning on its trajectory's energy.", "known_errors": ["Against 15 barriers of small molecules on Ru, Rh, Ir and NiAl, derived from measurements (three are those of functionals that match molecular beams, one of them RPBE), the mean absolute error was 0.41 eV (46% of the mean size) in rev-vdW-DF2, 0.50 (55%) in r²SCAN+rVV10, 0.35 (39%) in optB88-vdW and 0.16 (18%) in RPBE. On average rev-vdW-DF2 put the 7 from the gas 0.56 eV (77%) too low, the 5 splittings on the surface 0.29 eV (31%) too low and the 3 recombinations 0.28 eV (22%) too high. In rev-vdW-DF2, 29 differences between them of over 0.2 eV (0.87 on average) were 58% off, and 86% had the right sign. So rev-vdW-DF2 missed our pass mark (0.2 eV and 25%, with differences under 50% off and 85% right in sign). RPBE met it. Trends between faces are barely tested. No measured case had a halogen, a precursor or a large ligand, or was on Mo or a silicide.", "A random 162 steps were searched again on PET-MAD alone, about three times as hard and from another seed. In rev-vdW-DF2 its top was over 0.1 eV lower (about 14% of a typical barrier) in 24, and that much higher in 11. Only 10 of the lower ones were converged saddles that lead to the products, and those were at most 0.5 eV lower.", "As a test of the program alone, VASP made r²SCAN+rVV10 single points on the same structures for 1099 steps of smaller fragments without spin. Its barriers differed from our DFT code's by a mean 0.004 eV (0.6% of their mean size), and by at most 0.03."], "outcome": "The top is a saddle that was converged on DFT's forces, with a negative curvature along its mode. DFT relaxations from its two sides gave the structures before and after it. Those could stop at 0.05 eV/Å, so either may be a shelf and no true minimum.", "top_above_the_reactants_eV": {"rev-vdW-DF2": 0.68, "r²SCAN+rVV10": 0.78, "optB88-vdW": 0.65, "RPBE": 0.47, "range": "0.31 eV, 48% of their mean size (0.13 eV without RPBE)"}, "reaction_energy_eV": {"rev-vdW-DF2": -0.51, "r²SCAN+rVV10": -0.52, "optB88-vdW": -0.49, "RPBE": -0.99, "range": "0.50 eV, 80% of their mean size (0.03 eV without RPBE)", "signs": "agree"}, "rates": {"about": "By transition-state theory, at kT/h over the highest in free energy of the top and the two sides, with no tunnelling, diffusion or count of equivalent paths. Where two fragments meet, a constant is per site, and is to be multiplied by both coverages. The adsorbate's atoms vibrate harmonically on a rigid slab, with imaginary modes and those under 50 cm⁻¹ raised to that, which understates the entropy of what is loosely bound.", "°C": [200, 300, 400], "forward": {"rev-vdW-DF2_zero_point_change_to_the_top_eV": -0.02, "rev-vdW-DF2_prefactor_over_the_top_at_300_°C_per_s": "5.5e+12", "log10_rate_constant_per_s": {"rev-vdW-DF2": [5.7, 7.0, 7.9], "r²SCAN+rVV10": [4.6, 6.1, 7.1], "optB88-vdW": [6.0, 7.2, 8.1], "RPBE": [8.0, 8.8, 9.4], "range": [3.4, 2.7, 2.3], "range_without_RPBE": [1.4, 1.1, 1.0]}}, "backward": {"rev-vdW-DF2_zero_point_change_to_the_top_eV": -0.04, "rev-vdW-DF2_prefactor_over_the_top_at_300_°C_per_s": "3.7e+12", "log10_rate_constant_per_s": {"rev-vdW-DF2": [0.3, 2.5, 4.0], "r²SCAN+rVV10": [-0.9, 1.5, 3.2], "optB88-vdW": [0.9, 2.9, 4.4], "RPBE": [-2.5, 0.1, 2.0], "range": [3.4, 2.8, 2.4], "range_without_RPBE": [1.8, 1.4, 1.2]}}}, "in_rev-vdW-DF2": {"apart": {"SiHOC(CF3)(CHC(CF3)(O))*": "O to 1 Ir (×2); C to 1 Ir (×3); Si to 5 Ir", "hfac*": "O to 1 Ir (×2); C to 1 Ir (×2)", "SiH*": "Si to 5 Ir"}, "along_the_path": {"before": {"eV_against_the_top_on_the_structures_mesh": -0.26, "parting_O6–Si7_Å": 1.74, "bonded": "O to 1 Ir; C to 1 Ir (×3); Si to 4 Ir"}, "top": {"eV_against_the_top_on_the_structures_mesh": 0.0, "parting_O6–Si7_Å": 2.0, "bonded": "O to 1 Ir; C to 1 Ir (×3); Si to 4 Ir"}, "after": {"eV_against_the_top_on_the_structures_mesh": -1.04, "parting_O6–Si7_Å": 3.33, "bonded": "O to 1 Ir (×2); C to 1 Ir (×2); Si to 5 Ir"}}, "at_the_top": {"bonds_to_the_slab_Å": {"O1–Ir(s)": [2.04], "C2–Ir(s)": [2.13], "C3–Ir(s)": [2.14], "C5–Ir(s)": [2.13], "Si7–Ir(s)": [2.46, 2.48, 2.5, 2.61]}, "own_bonds_Å": {"O1–C2": 1.37, "C2–C3": 1.47, "C3–C5": 1.51, "C5–O6": 1.36, "O6–Si7": 2.0, "Si7–H8": 1.49, "C5–C9": 1.54, "C9–F10": 1.35, "C9–F11": 1.35, "C9–F12": 1.36, "C2–C13": 1.54, "C13–F14": 1.34, "C13–F15": 1.35, "C13–F16": 1.36}, "bader_charge_e": -0.08, "bader_charges_e": {"O1": -0.92, "C2": 0.52, "C3": -0.1, "C5": 0.53, "O6": -1.09, "Si7": 1.72, "C9": 1.76, "F10": -0.63, "F11": -0.64, "F12": -0.61, "C13": 1.77, "F14": -0.64, "F15": -0.64, "F16": -0.61}, "work_function_eV": {"clean": 5.53, "with_it": 5.8}, "d_band_centre_of_the_bonded_atoms_when_clean_eV": -2.02, "largest_move_of_a_slab_atom_Å": 0.17, "wavenumbers_cm-1": "174i 37 51 54 59 75 81 103 164 170 214 221 224 246 282 312 314 328 391 405 448 464 475 506 510 533 551 598 653 678 693 731 765 792 880 938 1030 1064 1076 1082 1111 1128 1157 1187 1252 1325 2134 3045", "structure_Å": "O1 0.00 0.00 1.98; C2 0.72 -1.16 1.90; C3 0.04 -2.45 2.08; H4 -0.99 -2.37 2.44; C5 0.57 -3.87 2.12; O6 1.90 -4.17 2.01; Si7 2.75 -5.49 0.78; H8 3.80 -5.68 1.82; C9 -0.16 -4.73 3.17; F10 -1.51 -4.69 2.99; F11 0.23 -6.01 3.14; F12 0.10 -4.25 4.41; C13 2.15 -0.90 2.41; F14 3.06 -1.83 2.06; F15 2.61 0.30 2.00; F16 2.11 -0.87 3.77; Ir(s) -0.47 0.69 0.12; Ir(s) 0.16 -1.94 0.00; Ir(s) 0.51 -4.60 0.13; Ir(s) 2.92 -4.15 -1.28; Ir(s) 3.47 -6.84 -1.35; Ir(s) 1.20 -7.28 0.04"}}, "notes": ["Whatever has over nine atoms other than H is in a wider cell than the rest. Each energy is taken against its own cell's clean slab."], "run_times": ["a search for a fragment's poses with the learned potential PET-MAD (136 atoms): 1,552 s on 16 vCPUs (AMD EPYC).", "a search for a step's saddles with the learned potential PET-MAD (136 atoms): 1,938 s on 16 vCPUs (AMD EPYC).", "rev-vdW-DF2 search for a saddle and its ends in our DFT code, with the learned potential PET-MAD choosing the steps, 2 runs (136 atoms): 2,534 to 4,509 s each on 16 vCPUs (AMD EPYC, Intel Xeon).", "rev-vdW-DF2 relaxation of a slab in our DFT code (120 atoms): 117 s on 16 vCPUs (AMD EPYC).", "rev-vdW-DF2 single point on a slab in our DFT code, with a search for lower electronic states, 3 runs (120 to 136 atoms): 104 to 1,841 s each on 16 vCPUs (AMD EPYC, Intel Xeon).", "r²SCAN+rVV10 single point on a slab in our DFT code, with a search for lower electronic states, 2 runs (120 to 136 atoms): 311 to 494 s each on 16 vCPUs (AMD EPYC, Intel Xeon).", "optB88-vdW single point on a slab in our DFT code, with a search for lower electronic states, 2 runs (120 to 136 atoms): 120 to 142 s each on 16 vCPUs (AMD EPYC, Intel Xeon).", "RPBE single point on a slab in our DFT code, with a search for lower electronic states, 2 runs (120 to 136 atoms): 76 to 89 s each on 16 vCPUs (AMD EPYC).", "searches for saddles and their ends with a learned potential, and not DFT (136 atoms): 25 s on one shared H100.", "rev-vdW-DF2 force constants of an adsorbate by finite differences in our DFT code, 3 runs (136 atoms): 2,102 to 5,190 s each on 16 vCPUs (AMD EPYC, Intel Xeon)."]}